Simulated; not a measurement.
{"subject": "Diffusion of Re along the coincidence interface of Cu(111) with β-Si3N4(0001)", "series": ["Solutes and the host's own atoms diffusing along the coincidence interface of Cu(111) with β-Si3N4(0001), in which the moving element changes", "Diffusion of Re along interfaces of Cu (fcc), in which the liner or cap changes"], "method": "Plane-wave PAW r²SCAN, at a cutoff of 510 eV, with no spin–orbit coupling, zero-point energy, tunnelling or entropy. The periodic cell has 116 sites and one defect, 7.6 Å from its images. Its size is fixed, as are the atoms at its second interface, 14.0 Å away through the Cu and 11.9 Å on the other side. The perfect crystal's cell has 108 sites, and meshes that are about as dense. A learned potential proposed the defect's forms and the hops between them, some of several atoms at once, from 4.5 Å into the Cu, where heights are negative, to 1.0 Å beyond the interface. The guest wasn't tried on the sites of the Si3N4 or inside that, where it may lie lower. An optimiser of ours then relaxed on r²SCAN's forces the forms that might be lowest, and the forms and saddles of the lowest routes, aiming at 0.03 eV/Å, on 6 k-points and with a Gaussian smearing of 0.25 eV. It passed by those of the host's hops that the potential, corrected by the case's DFT results, put about 0.3 eV or more under their route's top. Hops in which atoms pass from site to site in a ring round the cell were left out. Each relaxed hop was traced from end to end, in steps that move no atom by more than about 1 Å, so a short one may have no points but its ends and its top. No frequencies were calculated. Each energy is a single point on 42 k-points, with a search for lower electronic states, extrapolated from a smearing of 0.15 eV. There the program solves a few k-points and interpolates to the rest, and the search's trials take a coarser mesh. The other methods are such single points on r²SCAN's deciding structures, on 42 k-points, scaled to their own volume of Cu: PBEsol (480 eV, lengths × 0.9964) and RPBE (480 eV, lengths × 1.0269). Lengths, charges and moments are r²SCAN's. A route is a chain of hops that carries Re on without end, at least partly along the named direction, and its migration barrier is its highest point over that defect's lowest form. A guest and its vacancy or extra atom travel together, within about half the cell's width, so routes on which they part are left out. Each activation energy counts from the lowest state in its own cell, so where the interface binds the mover it can have a higher one than the crystal and still carry more. An activation energy adds the cost of forming that defect from the lowest state of Re in the same cell, with the host's atoms taken from or given to the perfect crystal.", "known_errors": "In random cases without a gap, a second search, twice as hard and on another potential, changed the easiest direction's value by 0.03 eV on average (2% of the mean value), and by over 0.1 eV in 4 of 32, and the other direction's by 0.02 eV on average (1% of the mean value), and by over 0.1 eV in 3 of 32. In tests, mostly of metals' grain boundaries, a new search in a cell of about twice the area changed the easiest direction's value by 0.15 eV on average (8% of the mean value), and by over 0.1 eV in 7 of 12, and the other direction's by 0.13 eV on average (6% of the mean value), and by over 0.1 eV in 3 of 11. One ordered boundary or interface at 0 K isn't a real one, which is more disordered and has many routes.", "lab_check": "This sort missed its lab check, of activation energies along wires' interfaces. Differences between liners or caps were off by 0.39 eV, or 128% of their measured size. Real liners and caps are often amorphous, and ours are crystals.", "clean_interface": {"method": "r²SCAN", "surface_cells_of_wire_and_partner": [9, 1], "angle_between_their_shortest_lattice_vectors_deg": 0.0, "wire_strain_percent": 0, "partner_principal_strains_percent": [-0.3, -0.3], "wire_thickness_A": 14.0, "partner_thickness_A": 11.8, "wire_atoms_in_a_full_layer": 9, "wire_atoms_added_at_the_interface": -3, "wires_outer_layers": [{"atoms": 6, "spacing_from_the_partners_first_layer_A": 1.36}], "pairs_across_the_interface": {"Cu-N": {"shortest_A": 2.0, "within_2.44_A": {"pairs_per_nm2": 12.0, "mean_A": 2.01}}, "Cu-Si": {"shortest_A": 2.43, "within_2.92_A": {"pairs_per_nm2": 12.0, "mean_A": 2.51}}}, "work_of_parting_one_layer_within_the_wire_J_m2": 2.68, "found_by": "learned potentials' searches over translations and the number of the wire's atoms, with the lowest forms relaxed in r²SCAN. The orientation and termination were chosen, and the interface was kept sharp."}, "doubts": ["Some of these results are doubtful; see the notes after them."], "in_the_perfect_crystal": [{"defect": "Re on a site", "searched": {"PET-MAD": {"starts": 5, "forms": 1}, "r²SCAN": {"forms": 1}}, "forms": [{"form": "A", "Re": {"neighbours_A": {"Cu": [2.56, 2.56, 2.56, 2.56, 2.56, 2.56, 2.56, 2.56, 2.56, 2.56, 2.56, 2.56]}, "next_atom_beyond_those_A": 3.58, "Voronoi_volume_A3": 11.8, "from_the_nearest_Cu_site_A": 0.0, "Bader_charge_e": 0.0, "moment_muB": 0.0}, "over_the_lowest_form_eV": {"r²SCAN": 0.0}}], "lowest_form_over_the_lowest_state_of_Re_here_eV": {"r²SCAN": 0.0, "PBEsol": 0.0, "RPBE": 0.0}}, {"defect": "Re in place of Cu, with one Cu vacancy", "searched": {"PET-MAD": {"starts": 20, "forms": 6, "paths": 9}, "r²SCAN": {"forms": 6, "paths": 1}}, "forms": [{"form": "A", "Re": {"neighbours_A": {"Cu": [2.55, 2.55, 2.55, 2.55, 2.55, 2.55, 2.55, 2.55, 2.56, 2.56, 2.56, 2.56]}, "next_atom_beyond_those_A": 3.58, "Voronoi_volume_A3": 11.8, "from_the_nearest_Cu_site_A": 0.01, "Bader_charge_e": -0.01, "moment_muB": 0.0}, "emptiest_Cu_site_before_it_was_emptied": {"neighbours_A": {"Cu": [2.53, 2.53, 2.53, 2.53, 2.53, 2.53, 2.53, 2.53, 2.53, 2.53, 2.53, 2.53]}, "next_atom_beyond_those_A": 3.58, "Voronoi_volume_A3": 11.4}, "nearest_atom_to_that_site_now_A": 2.49, "Re_to_that_A": 3.57, "over_the_lowest_form_eV": {"r²SCAN": 0.0}}, {"form": "B", "Re": {"neighbours_A": {"Cu": [2.55, 2.55, 2.56, 2.56, 2.56, 2.56, 2.56, 2.56, 2.56, 2.56, 2.56, 2.56]}, "next_atom_beyond_those_A": 3.57, "Voronoi_volume_A3": 11.8, "from_the_nearest_Cu_site_A": 0.01, "Bader_charge_e": -0.0, "moment_muB": 0.0}, "emptiest_Cu_site_before_it_was_emptied": {"neighbours_A": {"Cu": [2.53, 2.53, 2.53, 2.53, 2.53, 2.53, 2.53, 2.53, 2.53, 2.53, 2.53, 2.53]}, "next_atom_beyond_those_A": 3.58, "Voronoi_volume_A3": 11.4}, "nearest_atom_to_that_site_now_A": 2.49, "Re_to_that_A": 5.65, "over_the_lowest_form_eV": {"r²SCAN": 0.07}}, {"form": "C", "Re": {"neighbours_A": {"Cu": [2.52, 2.52, 2.52, 2.52, 2.55, 2.55, 2.58, 2.58, 2.58, 2.58, 2.58]}, "next_atom_beyond_those_A": 3.5, "Voronoi_volume_A3": 12.7, "from_the_nearest_Cu_site_A": 0.07, "Bader_charge_e": 0.03, "moment_muB": 0.0}, "emptiest_Cu_site_before_it_was_emptied": {"neighbours_A": {"Cu": [2.53, 2.53, 2.53, 2.53, 2.53, 2.53, 2.53, 2.53, 2.53, 2.53, 2.53, 2.53]}, "next_atom_beyond_those_A": 3.58, "Voronoi_volume_A3": 11.4}, "nearest_atom_to_that_site_now_A": 2.46, "Re_to_that_A": 2.46, "over_the_lowest_form_eV": {"r²SCAN": 0.14}}], "lowest_form_over_the_lowest_state_of_Re_here_eV": {"r²SCAN": 1.13, "PBEsol": 1.23, "RPBE": 0.98}, "main_hops": [{"hop": 1, "between_forms": ["C", "C"], "atoms_that_move_A": [["Re", 2.4]], "Re_at_the_top": {"neighbours_A": {"Cu": [2.42, 2.42, 2.42, 2.42, 2.71, 2.72, 2.72, 2.72]}, "next_atom_beyond_those_A": 3.28, "Voronoi_volume_A3": 14.8, "Bader_charge_e": 0.11, "moment_muB": 1.22}, "top_over_its_two_ends_eV": {"r²SCAN": [1.23, 1.23]}, "top_over_the_lowest_form_eV": {"r²SCAN": 1.37}}], "lowest_route_in_any_direction": {"hops_in_a_repeat": 5, "repeat_A": 2.53, "highest_hop": 1, "migration_barrier_eV": {"r²SCAN": 1.37, "PBEsol": 1.4, "RPBE": 1.36}}}, {"defect": "Re as an interstitial, or on a site beside an interstitial Cu atom", "not_calculated": "The learned potential put this defect's forms, and any routes that it found, over 1 eV above another's."}], "at_the_interface": [{"defect": "Re on a site", "searched": {"PET-MAD": {"starts": 21, "forms": 6}, "r²SCAN": {"forms": 1}}, "forms": [{"form": "A", "Re": {"height_A": -0.73, "neighbours_A": {"N": [1.99]}, "next_atom_beyond_those_A": 2.47, "Voronoi_volume_A3": 12.5, "from_the_nearest_Cu_site_A": 0.17, "Bader_charge_e": 0.24, "moment_muB": 0.8}, "over_the_lowest_form_eV": {"r²SCAN": 0.0}}], "lowest_form_over_the_lowest_state_of_Re_here_eV": {"r²SCAN": 0.0, "PBEsol": 0.0, "RPBE": 0.0}}, {"defect": "Re in place of Cu, with one Cu vacancy", "searched": {"PET-MAD": {"starts": 102, "forms": 78, "paths": 308}, "r²SCAN": {"forms": 22, "paths": 22, "further_tops_looked_at": 18}}, "forms": [{"form": "A", "Re": {"height_A": -0.74, "neighbours_A": {"N": [2.01]}, "next_atom_beyond_those_A": 2.46, "Voronoi_volume_A3": 12.6, "from_the_nearest_Cu_site_A": 0.2, "Bader_charge_e": 0.28, "moment_muB": 0.64}, "emptiest_Cu_site_before_it_was_emptied": {"height_A": -0.68, "neighbours_A": {"N": [2.01]}, "next_atom_beyond_those_A": 2.46, "Voronoi_volume_A3": 12.8}, "nearest_atom_to_that_site_now_A": 2.11, "Re_to_that_A": 4.31, "over_the_lowest_form_eV": {"r²SCAN": 0.0}}, {"form": "B", "Re": {"height_A": -0.72, "neighbours_A": {"N": [1.9]}, "next_atom_beyond_those_A": 2.46, "Voronoi_volume_A3": 13.0, "from_the_nearest_Cu_site_A": 0.24, "Bader_charge_e": 0.36, "moment_muB": 0.88}, "emptiest_Cu_site_before_it_was_emptied": {"height_A": -0.68, "neighbours_A": {"N": [2.01]}, "next_atom_beyond_those_A": 2.46, "Voronoi_volume_A3": 12.8}, "nearest_atom_to_that_site_now_A": 2.11, "Re_to_that_A": 2.38, "over_the_lowest_form_eV": {"r²SCAN": 0.03}}, {"form": "C", "Re": {"height_A": -0.77, "neighbours_A": {"N": [2.08], "Cu": [2.43, 2.54, 2.57, 2.57, 2.64, 2.65, 2.75], "Si": [2.53]}, "next_atom_beyond_those_A": 3.1, "Voronoi_volume_A3": 13.2, "from_the_nearest_Cu_site_A": 0.14, "Bader_charge_e": 0.3, "moment_muB": 1.3}, "emptiest_Cu_site_before_it_was_emptied": {"height_A": -2.75, "neighbours_A": {"Cu": [2.49, 2.49, 2.51, 2.51, 2.51, 2.51, 2.51, 2.51, 2.52, 2.56]}, "next_atom_beyond_those_A": 3.47, "Voronoi_volume_A3": 13.0}, "nearest_atom_to_that_site_now_A": 2.39, "Re_to_that_A": 4.27, "over_the_lowest_form_eV": {"r²SCAN": 0.86}}, {"form": "D", "Re": {"height_A": -0.77, "neighbours_A": {"N": [2.08], "Cu": [2.43, 2.56, 2.57, 2.57, 2.62, 2.65, 2.71], "Si": [2.55]}, "next_atom_beyond_those_A": 3.13, "Voronoi_volume_A3": 13.2, "from_the_nearest_Cu_site_A": 0.12, "Bader_charge_e": 0.33, "moment_muB": 1.39}, "emptiest_Cu_site_before_it_was_emptied": {"height_A": -2.75, "neighbours_A": {"Cu": [2.49, 2.49, 2.51, 2.51, 2.51, 2.51, 2.51, 2.51, 2.52, 2.56]}, "next_atom_beyond_those_A": 3.47, "Voronoi_volume_A3": 13.0}, "nearest_atom_to_that_site_now_A": 2.39, "Re_to_that_A": 4.24, "over_the_lowest_form_eV": {"r²SCAN": 0.91}}, {"form": "E", "Re": {"height_A": -0.72, "neighbours_A": {"N": [1.92]}, "next_atom_beyond_those_A": 2.47, "Voronoi_volume_A3": 13.3, "from_the_nearest_Cu_site_A": 0.27, "Bader_charge_e": 0.49, "moment_muB": 0.87}, "emptiest_Cu_site_before_it_was_emptied": {"height_A": -0.68, "neighbours_A": {"N": [2.0]}, "next_atom_beyond_those_A": 2.41, "Voronoi_volume_A3": 12.2}, "nearest_atom_to_that_site_now_A": 2.04, "Re_to_that_A": 2.35, "over_the_lowest_form_eV": {"r²SCAN": 1.06}}], "lowest_form_over_the_lowest_state_of_Re_here_eV": {"r²SCAN": 0.66, "PBEsol": 0.72, "RPBE": 0.51}, "main_hops": [{"hop": 1, "between_forms": ["one that isn't listed", "one that isn't listed"], "atoms_that_move_A": [["Cu", 2.54]], "Cu_at_the_top": {"height_A": -1.84, "neighbours_A": {"Cu": [2.41, 2.48, 2.72, 2.87], "N": [2.44], "Re": [2.46], "Si": [2.76]}, "next_atom_beyond_those_A": 3.06, "Voronoi_volume_A3": 15.8, "Bader_charge_e": 0.1, "moment_muB": 0.06}, "top_over_the_lowest_form_eV": {"r²SCAN": 1.48}}, {"hop": 2, "between_forms": ["one that isn't listed", "one that isn't listed"], "atoms_that_move_A": [["Re", 2.36]], "Re_at_the_top": {"height_A": -1.78, "neighbours_A": {"Cu": [2.43, 2.59, 2.61, 2.65, 2.66, 2.68, 2.75, 2.77], "N": [2.59], "Si": [2.62]}, "next_atom_beyond_those_A": 3.16, "Voronoi_volume_A3": 14.5, "Bader_charge_e": 0.16, "moment_muB": 0.88}, "top_over_the_lowest_form_eV": {"r²SCAN": 1.53}}, {"hop": 3, "between_forms": ["C", "D"], "atoms_that_move_A": [["Cu", 2.47]], "Cu_at_the_top": {"height_A": -2.64, "neighbours_A": {"Cu": [2.34, 2.38, 2.41]}, "next_atom_beyond_those_A": 2.76, "Voronoi_volume_A3": 17.4, "Bader_charge_e": 0.15, "moment_muB": 0.0}, "top_over_its_two_ends_eV": {"r²SCAN": [0.7, 0.65]}, "top_over_the_lowest_form_eV": {"r²SCAN": 1.56}}, {"hop": 4, "between_forms": ["B", "E"], "atoms_that_move_A": [["Re", 2.13]], "Re_at_the_top": {"height_A": -0.81, "neighbours_A": {"N": [1.86]}, "next_atom_beyond_those_A": 2.39, "Voronoi_volume_A3": 13.3, "Bader_charge_e": 0.5, "moment_muB": -0.0}, "top_over_its_two_ends_eV": {"r²SCAN": [1.54, 0.51]}, "top_over_the_lowest_form_eV": {"r²SCAN": 1.57}}], "lowest_route_along_[-101]": {"hops_in_a_repeat": 24, "repeat_A": {"[-101]": 7.58, "[1-21]": 0.0}, "highest_hop": 4, "migration_barrier_eV": {"r²SCAN": 1.57, "PBEsol": 1.57, "RPBE": 1.56}}, "lowest_route_along_[1-21]": {"hops_in_a_repeat": 24, "repeat_A": {"[-101]": 3.79, "[1-21]": 6.57}, "highest_hop": 4, "migration_barrier_eV": {"r²SCAN": 1.57, "PBEsol": 1.57, "RPBE": 1.56}}}, {"defect": "Re as an interstitial, or on a site beside an interstitial Cu atom", "searched": {"PET-MAD": {"starts": 179, "forms": 48, "paths": 1189}, "r²SCAN": {"forms": 15, "paths": 9, "further_tops_looked_at": 46}}, "forms": [{"form": "A", "Re": {"height_A": -0.74, "neighbours_A": {"N": [2.02]}, "next_atom_beyond_those_A": 2.47, "Voronoi_volume_A3": 12.5, "from_the_nearest_Cu_site_A": 0.24, "Bader_charge_e": 0.26, "moment_muB": 0.57}, "Cu_atom_farthest_off_a_site": {"height_A": -1.23, "neighbours_A": {"N": [2.06], "Si": [2.23], "Cu": [2.26, 2.3, 2.5, 2.52, 2.61]}, "next_atom_beyond_those_A": 2.73, "Voronoi_volume_A3": 11.9, "from_the_nearest_Cu_site_A": 1.85}, "Re_to_that_A": 3.08, "host_atoms_well_off_their_sites": 1, "over_the_lowest_form_eV": {"r²SCAN": 0.0}}, {"form": "B", "Re": {"height_A": -0.72, "neighbours_A": {"N": [2.01]}, "next_atom_beyond_those_A": 2.49, "Voronoi_volume_A3": 12.5, "from_the_nearest_Cu_site_A": 0.12, "Bader_charge_e": 0.22, "moment_muB": 0.86}, "Cu_atom_farthest_off_a_site": {"height_A": -1.24, "neighbours_A": {"N": [2.0], "Cu": [2.24, 2.3], "Si": [2.3]}, "next_atom_beyond_those_A": 2.56, "Voronoi_volume_A3": 12.3, "from_the_nearest_Cu_site_A": 1.85}, "Re_to_that_A": 3.06, "host_atoms_well_off_their_sites": 1, "over_the_lowest_form_eV": {"r²SCAN": 0.04}}, {"form": "C", "Re": {"height_A": -0.77, "neighbours_A": {"N": [2.12], "Cu": [2.5, 2.53, 2.57, 2.61, 2.65, 2.72, 2.72, 2.85], "Si": [2.52]}, "next_atom_beyond_those_A": 3.07, "Voronoi_volume_A3": 13.1, "from_the_nearest_Cu_site_A": 0.19, "Bader_charge_e": 0.28, "moment_muB": 1.13}, "Cu_atom_farthest_off_a_site": {"height_A": -1.16, "neighbours_A": {"N": [1.95], "Cu": [2.31, 2.32, 2.37], "Si": [2.54, 2.57]}, "next_atom_beyond_those_A": 2.72, "Voronoi_volume_A3": 12.9, "from_the_nearest_Cu_site_A": 2.08}, "Re_to_that_A": 2.72, "host_atoms_well_off_their_sites": 1, "over_the_lowest_form_eV": {"r²SCAN": 0.47}}, {"form": "D", "Re": {"height_A": -0.75, "neighbours_A": {"N": [2.05]}, "next_atom_beyond_those_A": 2.49, "Voronoi_volume_A3": 12.3, "from_the_nearest_Cu_site_A": 0.18, "Bader_charge_e": 0.29, "moment_muB": 0.0}, "Cu_atom_farthest_off_a_site": {"height_A": -1.32, "neighbours_A": {"Si": [2.23], "Cu": [2.28, 2.32, 2.36, 2.37, 2.51, 2.81], "N": [2.35, 2.82], "Re": [2.62]}, "next_atom_beyond_those_A": 3.18, "Voronoi_volume_A3": 11.9, "from_the_nearest_Cu_site_A": 1.92}, "Re_to_that_A": 2.62, "host_atoms_well_off_their_sites": 2, "over_the_lowest_form_eV": {"r²SCAN": 1.26}}], "lowest_form_over_the_lowest_state_of_Re_here_eV": {"r²SCAN": 0.45, "PBEsol": 0.43, "RPBE": 0.24}, "main_hops": [{"hop": 1, "between_forms": ["C", "D"], "atoms_that_move_A": [["Re", 2.66], ["Cu", 2.63], ["Cu", 2.56], ["Cu", 2.45], ["Cu", 1.42]], "Re_at_the_top": {"height_A": -0.9, "neighbours_A": {"N": [1.91]}, "next_atom_beyond_those_A": 2.4, "Voronoi_volume_A3": 12.5, "Bader_charge_e": 0.45, "moment_muB": -0.0}, "top_over_its_two_ends_eV": {"r²SCAN": [1.75, 0.97]}, "top_over_the_lowest_form_eV": {"r²SCAN": 2.23}}], "lowest_route_along_[-101]": {"highest_hop": 1, "migration_barrier_eV": {"r²SCAN": 2.23, "PBEsol": 2.51, "RPBE": 1.53}}, "lowest_route_along_[1-21]": {"highest_hop": 1, "migration_barrier_eV": {"r²SCAN": 2.23, "PBEsol": 2.51, "RPBE": 1.53}}}], "result": {"in the perfect crystal": {"carried_in_r²SCAN_by": "Re in place of Cu, with one Cu vacancy", "activation_energy_eV": {"r²SCAN": 2.51, "PBEsol": 2.63, "RPBE": 2.33}}, "along [-101]": {"carried_in_r²SCAN_by": "Re in place of Cu, with one Cu vacancy", "activation_energy_eV": {"r²SCAN": 2.23, "PBEsol": 2.29, "RPBE": 1.77}}, "along [1-21]": {"carried_in_r²SCAN_by": "Re in place of Cu, with one Cu vacancy", "activation_energy_eV": {"r²SCAN": 2.23, "PBEsol": 2.29, "RPBE": 1.77}}, "segregation_energy_eV_negative_if_bound": {"r²SCAN": -0.49, "PBEsol": -0.42, "RPBE": -0.48}, "easiest_top_over_the_lowest_state_in_the_perfect_crystal_eV": {"r²SCAN": 1.73, "PBEsol": 1.87, "RPBE": 1.29}, "easiest_direction_less_the_perfect_crystal_eV": {"r²SCAN": -0.28, "PBEsol": -0.34, "RPBE": -0.56}, "agreement": "The methods agree on the sign. In r²SCAN, PBEsol and RPBE the activation energy is lower along the interface. They span 0.28 eV, or 50% of the largest.", "with_the_segregation_energy_counted": {"about": "That difference plus the segregation energy is the change in the activation energy of the flux of Re, while it's dilute and in equilibrium with the perfect crystal. A strongly bound one soon fills its sites, and then gains less.", "easiest_direction_less_the_perfect_crystal_eV": {"r²SCAN": -0.77, "PBEsol": -0.76, "RPBE": -1.05}, "agreement": "The methods agree on the sign. In r²SCAN, PBEsol and RPBE that flux has a lower activation energy along the interface. They span 0.29 eV, or 28% of the largest."}, "log10_rates": {"about": "The common logarithm of (kT/h) exp(−E/kT), per second, with that activation energy as E. The prefactor is assumed, and entropies and correlation are left out, so it may be off by a few powers of ten.", "at_100_C": {"easiest direction": {"r²SCAN": -17.2, "PBEsol": -18.0, "RPBE": -11.0, "spread": 7.0}, "perfect crystal": {"r²SCAN": -21.0, "PBEsol": -22.6, "RPBE": -18.6, "spread": 4.0}}, "at_400_C": {"easiest direction": {"r²SCAN": -3.5, "PBEsol": -4.0, "RPBE": -0.1, "spread": 3.9}, "perfect crystal": {"r²SCAN": -5.6, "PBEsol": -6.5, "RPBE": -4.3, "spread": 2.2}}}}, "structures": {"of": "Re in place of Cu, with one Cu vacancy, at the interface, relaxed in r²SCAN", "cell_A": [[7.5849, 0.0, 0.0], [-3.7924, 6.5687, 0.0], [0.0, 0.0, 25.8632]], "interface_at_z_A": 12.93, "symbols": "Si Si Si N N N N Si Si Si N N N N Cu Cu Cu Cu Cu Cu Cu Cu Cu Si Si Si N N N N Si Si Si N N N N Si Si Si N N N N Si Si Si N N N N Si Si Si N N N N Si Si Si N N N N Cu Cu Cu Cu Cu Cu Cu Cu Cu Cu Cu Cu Cu Cu Cu Cu Cu Cu Cu Cu Cu Cu Cu Cu Cu Cu Cu Cu Cu Cu Cu Cu Cu Cu Cu Cu Cu Cu Cu Cu Cu Cu Cu Cu Cu Cu Cu Cu Cu Re", "lowest_form_A": [[0.22, 2.67, 22.4], [1.38, 5.42, 22.4], [-1.58, 5.06, 22.4], [0.01, 4.39, 22.44], [6.22, 1.98, 22.35], [2.78, 4.4, 22.35], [2.4, 0.21, 22.35], [3.6, 3.95, 23.8], [2.38, 1.15, 23.8], [5.42, 1.49, 23.8], [3.8, 2.2, 23.8], [-2.41, 4.61, 23.84], [1.02, 2.18, 23.84], [1.41, 6.37, 23.84], [2.53, 3.04, 25.83], [1.3, 5.21, 25.47], [3.7, 0.68, 25.83], [5.16, 2.87, 25.83], [3.75, 5.14, 25.85], [6.37, 0.77, 25.85], [0.07, 2.86, 25.47], [-1.35, 5.09, 25.47], [1.28, 0.68, 25.85], [0.22, 2.65, 13.6], [1.41, 5.53, 13.59], [-1.62, 5.01, 13.6], [0.03, 4.39, 13.44], [6.15, 2.06, 13.72], [2.77, 4.5, 13.68], [2.41, 0.18, 13.6], [3.57, 3.96, 15.07], [2.38, 1.16, 15.05], [5.3, 1.53, 15.15], [3.74, 2.23, 15.01], [-2.39, 4.6, 15.11], [0.98, 2.17, 15.09], [1.33, 6.39, 15.14], [0.18, 2.67, 16.55], [1.38, 5.42, 16.56], [-1.58, 5.08, 16.55], [-0.0, 4.39, 16.53], [6.18, 1.98, 16.57], [2.79, 4.42, 16.56], [2.37, 0.23, 16.54], [3.59, 3.92, 18.0], [2.4, 1.17, 17.99], [5.36, 1.51, 18.02], [3.78, 2.2, 18.0], [-2.41, 4.62, 18.01], [0.99, 2.18, 18.0], [1.4, 6.36, 18.02], [0.2, 2.67, 19.47], [1.38, 5.42, 19.48], [-1.58, 5.07, 19.47], [0.0, 4.39, 19.48], [6.2, 1.97, 19.47], [2.79, 4.4, 19.46], [2.38, 0.23, 19.45], [3.6, 3.91, 20.91], [2.4, 1.17, 20.9], [5.38, 1.51, 20.91], [3.8, 2.2, 20.94], [-2.4, 4.62, 20.93], [1.01, 2.19, 20.92], [1.4, 6.36, 20.93], [3.81, 2.2, 1.98], [2.51, 4.41, 1.96], [1.27, 6.56, 1.95], [-1.2, 2.22, 1.96], [-2.5, 4.38, 1.95], [0.01, 0.01, 2.01], [1.28, 2.21, 1.95], [0.02, 4.39, 1.67], [-1.25, 6.53, 1.96], [5.09, 1.47, 4.01], [3.81, 3.67, 4.0], [2.54, 5.85, 4.03], [0.03, 1.48, 4.02], [-1.23, 3.67, 3.98], [-2.5, 5.84, 4.03], [2.54, 1.46, 4.01], [1.27, 3.67, 3.98], [0.02, 5.83, 3.98], [0.03, 2.94, 6.07], [-1.23, 5.12, 6.07], [1.29, 0.74, 6.08], [2.55, 2.93, 6.04], [1.28, 5.12, 6.08], [3.82, 0.74, 6.07], [5.09, 2.94, 6.06], [3.82, 5.12, 6.08], [6.35, 0.74, 6.07], [1.31, 2.21, 8.11], [0.03, 4.39, 8.16], [2.55, 0.01, 8.14], [3.82, 2.21, 8.12], [2.57, 4.38, 8.11], [5.1, 0.02, 8.13], [6.34, 2.21, 8.12], [-2.5, 4.4, 8.14], [0.03, 0.01, 8.13], [2.58, 1.49, 10.17], [1.31, 3.64, 10.19], [0.06, 5.84, 10.18], [5.06, 1.5, 10.22], [3.83, 3.67, 10.2], [2.54, 5.8, 10.17], [0.05, 1.51, 10.13], [-1.23, 3.69, 10.2], [-2.49, 5.87, 10.26], [5.14, 3.08, 12.27], [3.88, 5.12, 12.24], [1.24, 1.0, 12.22], [3.77, 0.68, 12.23], [6.34, 0.78, 12.19]], "top_of_the_easiest_route_A": [[0.22, 2.67, 22.4], [1.38, 5.42, 22.4], [-1.58, 5.06, 22.4], [0.01, 4.39, 22.44], [6.22, 1.98, 22.35], [2.78, 4.4, 22.35], [2.4, 0.21, 22.35], [3.6, 3.95, 23.8], [2.38, 1.15, 23.8], [5.42, 1.49, 23.8], [3.8, 2.2, 23.8], [-2.41, 4.61, 23.84], [1.02, 2.18, 23.84], [1.41, 6.37, 23.84], [2.53, 3.04, 25.83], [1.3, 5.21, 25.47], [3.7, 0.68, 25.83], [5.16, 2.87, 25.83], [3.75, 5.14, 25.85], [6.37, 0.77, 25.85], [0.07, 2.86, 25.47], [-1.35, 5.09, 25.47], [1.28, 0.68, 25.85], [0.48, 2.78, 13.67], [1.56, 5.53, 13.53], [-1.52, 5.02, 13.63], [0.14, 4.48, 13.55], [6.44, 2.09, 13.81], [2.88, 4.38, 13.58], [2.35, 0.18, 13.63], [3.67, 3.9, 15.05], [2.48, 1.14, 15.08], [5.47, 1.52, 15.15], [3.88, 2.17, 15.0], [-2.32, 4.57, 15.13], [1.15, 2.24, 15.17], [1.55, 6.38, 15.07], [0.28, 2.69, 16.59], [1.48, 5.42, 16.53], [-1.51, 5.07, 16.57], [0.08, 4.4, 16.53], [6.29, 1.98, 16.6], [2.87, 4.39, 16.53], [2.46, 0.22, 16.55], [3.65, 3.91, 18.0], [2.46, 1.16, 18.01], [5.44, 1.51, 18.02], [3.85, 2.19, 17.99], [-2.35, 4.62, 18.02], [1.07, 2.18, 18.04], [1.47, 6.36, 17.99], [0.24, 2.67, 19.48], [1.42, 5.42, 19.46], [-1.55, 5.07, 19.48], [0.04, 4.38, 19.47], [6.25, 1.96, 19.48], [2.83, 4.4, 19.44], [2.43, 0.22, 19.46], [3.62, 3.91, 20.91], [2.43, 1.17, 20.91], [5.4, 1.5, 20.91], [3.81, 2.2, 20.93], [-2.39, 4.62, 20.92], [1.03, 2.19, 20.94], [1.43, 6.35, 20.92], [3.72, 2.19, 1.98], [2.42, 4.42, 1.95], [1.19, 6.56, 1.95], [-1.3, 2.2, 1.99], [-2.59, 4.37, 1.96], [-0.06, 0.0, 2.01], [1.18, 2.21, 1.93], [-0.07, 4.38, 1.66], [-1.34, 6.52, 1.96], [4.92, 1.46, 4.01], [3.64, 3.66, 4.0], [2.38, 5.84, 4.02], [-0.14, 1.47, 4.04], [-1.4, 3.66, 4.0], [-2.67, 5.83, 4.04], [2.37, 1.45, 3.99], [1.09, 3.66, 3.94], [-0.14, 5.82, 3.97], [-0.22, 2.92, 6.08], [-1.48, 5.11, 6.08], [1.04, 0.73, 6.09], [2.28, 2.93, 6.01], [1.03, 5.1, 6.04], [3.57, 0.72, 6.04], [4.84, 2.93, 6.04], [3.57, 5.12, 6.09], [6.11, 0.72, 6.09], [0.97, 2.19, 8.14], [-0.3, 4.36, 8.16], [2.24, 0.01, 8.14], [3.47, 2.21, 8.01], [2.22, 4.39, 8.1], [4.77, -0.04, 8.09], [6.03, 2.19, 8.13], [-2.81, 4.39, 8.13], [-0.3, -0.01, 8.2], [2.18, 1.5, 10.18], [0.96, 3.72, 10.21], [-0.34, 5.81, 10.15], [4.59, 1.41, 9.98], [3.41, 3.7, 10.08], [2.13, 6.05, 11.13], [-0.34, 1.49, 10.25], [-1.63, 3.66, 10.27], [-2.88, 5.86, 10.24], [2.35, 2.98, 12.19], [4.44, 4.31, 12.18], [0.98, 0.86, 12.25], [3.61, 0.69, 12.2], [5.67, 1.9, 12.12]]}, "notes_on_the_results": {"doubts": ["For Re in place of Cu, with one Cu vacancy, at the interface: at its highest point in either direction the two sides have sheared by 0.4 Å, which one defect couldn't do to a wide interface, so that barrier may depend on the cell's width.", "For Re as an interstitial, or on a site beside an interstitial Cu atom, at the interface: its highest hop along [-101] moves 5 atoms at once, by 11.7 Å in all, in a cell only 7.6 Å wide, so its barrier may depend on that width.", "For Re as an interstitial, or on a site beside an interstitial Cu atom, at the interface: its highest hop along [1-21] moves 5 atoms at once, by 11.7 Å in all, in a cell only 7.6 Å wide, so its barrier may depend on that width."]}, "run_times": ["search for forms and paths on the learned potential PET-MAD, 40 runs (107 to 117 atoms): 2 to 2,658 s each on 8 vCPUs (AMD EPYC, AMD EPYC 9755, Intel Xeon).", "search for forms and paths on the learned potential PET-MAD, 3 runs (115 to 117 atoms): 68 to 2,814 s each on 16 vCPUs (AMD EPYC, AMD EPYC 9755).", "force constants on the learned potential PET-MAD, from which DFT's optimiser starts, 30 runs (115 to 117 atoms): 31 to 163 s each on 8 vCPUs (AMD EPYC, AMD EPYC 9755, Intel Xeon).", "r²SCAN relaxations of forms, paths and saddles in the DFT code, 45 runs (115 to 117 atoms): 12 to 304 s each on one H100.", "r²SCAN single point, with a search for lower electronic states, in the DFT code, 21 runs (107 to 117 atoms): 25 to 48 s each on one H100.", "PBEsol stresses of the perfect crystal, for its lattice, in the DFT code (1 atoms): 4 s on 16 vCPUs (AMD EPYC).", "PBEsol single point, with a search for lower electronic states, in the DFT code, 12 runs (107 to 117 atoms): 22 to 35 s each on one H100.", "RPBE stresses of the perfect crystal, for its lattice, in the DFT code (1 atoms): 5 s on 16 vCPUs (AMD EPYC).", "RPBE single point, with a search for lower electronic states, in the DFT code, 12 runs (107 to 117 atoms): 25 to 53 s each on one H100.", "r²SCAN single point, with a search for lower electronic states, in the DFT code (116 atoms): 39 s on one H200.", "PBEsol single point, with a search for lower electronic states, in the DFT code (116 atoms): 24 s on one H200.", "RPBE single point, with a search for lower electronic states, in the DFT code (116 atoms): 19 s on one H200.", "r²SCAN relaxations of forms, paths and saddles in the DFT code, 7 runs (107 to 108 atoms): 451 to 1,151 s each on 16 vCPUs (AMD EPYC 9755, Intel Xeon 6975P-C)."]}